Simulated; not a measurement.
{"formula": "K2BeVSe4", "space_group": "Fddd", "property": "orbital make-up of the electronic states", "method": {"name": "r²SCAN+rVV10, with Löwdin's projections of the states", "program": "our DFT code", "known_error": "In our tests on 61 crystals, our DFT code and VASP agreed within 0.05 eV on a centre and 1 point on a share nine times in ten, but another choice of orbitals often changes a share by 10 to 60% of itself, and typically moves a centre by 0.1 eV, or by 0.3 for an early metal's d and 0.7 for a metal's p."}, "notes": ["Our DFT code projects the states on free atoms' orbitals, made orthogonal by Löwdin's method, and our own script averages over energy, so counts and shares are approximate.", "A shell's centre is the mean energy of the middle 80% of its filled states, over all its element's atoms, and its marks are the means around their 10% and 90% points. Its count includes its share of the bonds, so a formally empty shell has one too.", "Energies are from the Fermi level, and states are counted down to −17 eV. A shell may have gaps between its marks, so its centre is a mean and needn't be a level. Weight in a distant band can pull a mark far out, and the centre too.", "Densities of states are of both spins, and are converged to about 5%, except beside narrow peaks and in dips. Those at the Fermi level are averaged over about 0.1 eV, so beside a steep edge they take in its tail.", "The empty d shell of K isn't projected on, though those of Ca, Sr and Ba are. So the other atoms' figures take in part of that weight, and can read up to about a fifth higher than they would beside one of those three.", "The rest of the states lies in shells that aren't named, such as most elements' outer s, or in no orbital, as between the atoms. Most metals' empty p shells aren't projected on, so their neighbours' counts and shares take in part of that weight.", "These states are calculated without spin–orbit coupling, which would split Se 4p.", "The remaining notes are on the crystal's structure and ground state.", "Without a U, r²SCAN+rVV10 can turn an insulating sulfide or selenide with moments into a metal, as r²SCAN did GaV₄S₈ in our tests, though most such metals had no gap in HSE06 either.", "r²SCAN+rVV10 can give a metal moments that are too large, or that the real one lacks, and can choose the wrong order."], "caution": "The crystal's structure or ground state is in some doubt; see the notes after the results.", "structure": {"origin_choice": 2, "cell": {"a": 5.594, "b": 13.135, "c": 23.367}, "sites": [["K", "16g", 0.125, 0.125, 0.305], ["Be", "8a", 0.125, 0.125, 0.125], ["V", "8b", 0.125, 0.125, 0.625], ["Se", "32h", 0.1134, 0.2773, 0.4297]], "relaxed_in": "r²SCAN+rVV10", "starting_structure": "a calculated one from the Alexandria database"}, "values": {"filled_shells": {"K 3p": {"electrons_per_atom": 6.0, "centre_eV": -14.55, "lower_mark_eV": -14.7, "upper_mark_eV": -14.4}, "V 3d": {"electrons_per_atom": 3.7, "centre_eV": -2.67, "lower_mark_eV": -5.3, "upper_mark_eV": -0.3}, "Se 4p": {"electrons_per_atom": 4.7, "centre_eV": -3.04, "lower_mark_eV": -4.6, "upper_mark_eV": -1.6}}, "states_at_the_fermi_level_per_eV_per_atom": 0.31, "mean_states_per_eV_per_atom_in_ranges_from_the_fermi_level": {"−1.5 to 0 eV": 0.19, "−0.3 to 0 eV": 0.25, "0 to 0.3 eV": 0.33, "0 to 1.5 eV": 0.4}, "shares_at_the_fermi_level_percent": {"V 3d": 63, "Se 4p": 33, "the rest": 4}, "states_at_the_fermi_level_per_eV_per_atom_of_its_element": {"V 3d": 1.55, "Se 4p": 0.21}}, "ground_state": {"method": "r²SCAN+rVV10", "program": "our DFT code", "energy_above_hull_meV_per_atom": 54, "magnetic_order": "ferromagnetic", "kind_of_order_is_decided_in_this_method": false}, "notes_on_the_results": {"notes": ["Within 1.5 eV of the Fermi level the density of states, per eV and atom and averaged over about 0.1 eV, is highest (1.18) at +1.40 eV. Unaveraged, it is under 0.002, as in a gap or a very light band, from about −0.92 to −0.67 eV.", "The remaining notes are on the crystal's structure and ground state.", "The magnetic order is undecided, since the lowest states are too close to rank with confidence."]}, "run_times": {"this_property": ["Our DFT code, r²SCAN+rVV10 single point with density of states (16 atoms, 7×7×7 k-mesh, 13×13×13 k-mesh for the density of states, spin-polarised): 6.2 min on 16 vCPUs (Intel Xeon)."]}}